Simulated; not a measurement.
{"formula": "CuMgVO4", "space_group": "Cmcm", "property": "point defect", "of": {"defect": "Mg vacancy"}, "method": {"name": "r²SCAN supercell at one k-point, searched from several starting structures in PBEsol, corrected for its size, and set against HSE06's band edges", "program": "VASP 6.6.1, with our DFT code for the band edges and the permittivity, and pydefect 0.10.1 for the correction"}, "notes": ["Charges from +2 to −2 were calculated, in a supercell of 84 atoms whose images lie 9.6 Å apart. There, at one mean-value k-point, away from Γ, VASP relaxed 27 defect structures with PBEsol, and then, with r²SCAN, the best at each charge that the defect held. A relaxation stops, often at its first step in the second functional, once it is predicted to gain under 4 meV more in the first or 8 meV in the second, and that gain is counted. One that runs out of steps may have up to 50 meV left. The size correction (after Kumagai and Oba) uses a static permittivity of 9.6 to 16.5 by axis.", "The remaining notes are on the crystal's structure and ground state.", "r²SCAN binds monovalent Cu in oxides too weakly against divalent Cu and the metal, by about 0.1 eV for each Cu atom in our test against measurement. So it makes Cu₂O unstable against CuO and Cu, though the real one is stable.", "r²SCAN puts Cu's and Ag's filled d levels too high, so such a compound's gap is typically 0.8 to 1.5 eV too narrow, and can close."], "caution": "Some of these results are doubtful; see the notes after them.", "structure": {"cell": {"a": 5.7, "b": 8.624, "c": 6.246}, "sites": [["Cu", "4c", 0, 0.3362, 0.25], ["Mg", "4a", 0, 0, 0], ["V", "4c", 0, 0.6436, 0.25], ["O", "8f", 0, 0.2412, 0.5299], ["O", "8g", 0.2479, 0.0231, 0.25]], "relaxed_in": "r²SCAN", "starting_structure": "a calculated one from the Materials Project"}, "values": {"host_band_gap_eV": 2.64, "stable_charges": [0, -1, -2], "further_charges_may_be_stable": true, "transition_levels": [{"charges": "0/-1", "above_valence_band_eV": null, "below_conduction_band_eV": null}, {"charges": "-1/-2", "above_valence_band_eV": 1.37, "below_conduction_band_eV": 1.27}], "formation_energy_with_fermi_level_at_valence_band_top_eV": {"0": null, "-1": 1.98, "-2": 3.35}, "formation_energy_with_fermi_level_in_mid_gap_eV": 0.66, "growth_for_these_energies": {"favours_the_defect": "most", "chemical_potentials_from_elements_at_0_K_eV": {"Mg": -4.92}, "in_equilibrium_with": ["the phases into which the crystal would decompose, in its place", "elemental Cu", "solid Mg₂V₂O₇ from the Materials Project", "solid Cu₂V₂O₇ from the Materials Project"]}, "opposite_growth": {"chemical_potentials_from_elements_at_0_K_eV": {"Mg": -4.76}, "in_equilibrium_with": ["the phases into which the crystal would decompose, in its place", "elemental Cu", "solid CuO from the Materials Project", "solid Mg₂V₂O₇ from the Materials Project", "solid Mg₃V₂O₈ from the Materials Project"], "adds_to_formation_energy_eV": 0.16}, "unpaired_electrons": {"-1": 1, "-2": 0}}, "ground_state": {"method": "r²SCAN", "program": "our DFT code", "energy_above_hull_meV_per_atom": 19, "magnetic_order": "none"}, "notes_on_the_results": {"notes": ["Aligned by the mean electrostatic potential, HSE06's valence-band top lies 0.94 eV below r²SCAN's, and its conduction-band bottom 0.35 eV above r²SCAN's, whose gap is 1.35 eV with the supercell's settings. Unless it is said below, a deep level stays put while those edges move, so its depth changes by that edge's shift.", "The level (0/−1) isn't given: a further hole may well be held like the one before it, but this method can't show how deeply. It isn't known whether the defect can turn positive.", "At a charge of −2, its 6 nearest O (at first 2.09 to 2.12 Å away) move about 0.2 Å outwards. At a charge of −1, with one unpaired electron and 60% of the atoms' spin on six Cu, its 6 nearest O (at first 2.09 to 2.12 Å away) move about 0.2 Å outwards.", "These energies put the crystal 19 meV per atom above its competing phases of other formulas, which is within the functional's error, so it is taken as level with them, which narrows the chemical potentials' range or fixes them.", "The following capture's numbers are only for information, and aren't settled, since its level may in truth be shallow. At a charge of −2 the defect can capture a hole from the valence-band top, which frees 1.37 eV. The atoms then move, by 2.6 amu^½ Å in mass-weighted distance, and give 0.21 eV to phonons, so the emission peaks at 1.16 eV. Of that relaxation, 0.16 eV is the correction for the cell's size, mostly for the ions' polarisation beyond it. The motion and its forces are only those within the cell. They relax too little within the cell for the phonons' energy to be told from noise, but by a classical estimate the band is 0.24 eV wide at half its height at 300 K. As it came, that energy is 49 meV, for a Huang–Rhys factor of 4.3, which is only for information. The two states' parabolas cross 1.6 eV up, which is the classical barrier to capture without light. Any error in HSE06's gap passes into these energies.", "At a charge of +2 at least one starting structure didn't settle, or rearranged the whole cell, and is left out. At a charge of 0 or above, the vacancy's holes can bond the anions around it in many ways. So further starting structures brought those anions together, or moved one towards the empty site. The most promising new structures, if any, were also relaxed in r²SCAN, and count where it finds them clearly lower. A still lower one isn't ruled out.", "These further numbers aren't settled. By r²SCAN's own states, at 0, −1 and −2, (0/−1) lies 1.07 eV inside the valence band. A carrier in a wide orbital is counted from its band edge there, and moves with it from r²SCAN to HSE06. The energy of so spread a hole depends on the cell. At its one k-point, the perfect crystal's highest filled level lies 0.11 eV below the valence-band top.", "With the Fermi level at the valence-band top, Cu on Mg's site and a distant vacancy of Cu together cost 1.0 eV less, so there this vacancy may turn into such a pair.", "These numbers aren't settled, and are only for information. With the Fermi level at the valence-band top, the formation energy came out at 1.78 eV or less at a charge of 0. A bound isn't a run's energy, but that of the next charge with a weakly bound carrier added.", "O₂ is taken as no richer than at 1000 K and 1 bar, and all else is at 0 K. With the Fermi level less than 0.96 eV below the conduction-band bottom its energy is below zero, so it would form until it had pushed the Fermi level back.", "The depth of the level (−1/−2) is nearly all the valence-band top's move to HSE06's and the size correction, so it may in truth be shallow. In such a compound of V, HSE06's gap may be too wide as well as too narrow, and the levels' depths err with it. The edges' error also passes into the formation energies of charged states, and of those with a shallow or localised carrier."], "on_the_method": {"known_error": "This sort of defect wasn't checked systematically, but donors' levels deeper than 0.1 eV were 0.4 eV from measured ones on average, and anion vacancies' 0.6 eV; formation energies were 0.5 eV off for Schottky and Frenkel pairs, nearly all in halides, and a like calculation of neutral oxygen vacancies was 0.8 eV off."}}, "run_times": {"this_property": ["Our DFT code, r²SCAN single point (14 atoms, 60 k-points): 9 s on 4 vCPUs (AMD EPYC).", "Our DFT code, HSE06 single point with band energies (14 atoms, 180 k-points, bands at 3 k-points): 1.7 min on 16 vCPUs (AMD EPYC).", "Our DFT code, r²SCAN single point with band energies (14 atoms, 180 k-points, bands at 4 k-points): 14 s on 4 vCPUs (AMD EPYC).", "Our DFT code, r²SCAN DFPT Γ-point phonons, permittivity and Born charges with their ground state (14 atoms, 128 k-points, further k-points of its own for the field's response): 36 s on 16 vCPUs (AMD EPYC).", "pydefect, finite-size charge corrections, 24 runs: 2 to 5 s each on 4 vCPUs (AMD EPYC), summing to 70 s.", "Its runs, timed or not, include those on the perfect crystal, and any on an element, but not those behind its hull of competing phases."]}}